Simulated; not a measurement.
{"formula": "Co3O4", "space_group": "Fd-3m", "property": "the optical frequencies, with the atoms that move in each", "method": {"name": "lattice dynamics at Γ, starting from the crystal as relaxed in AM05", "program": "VASP 6.6.1", "run_in": "AM05", "as_run": ["VASP calculated the vibrations at Γ from displacements in AM05, for the relaxed crystal, in its magnetic order."], "in_general": "The harmonic frequencies at the zone centre of the primitive cell are calculated in the ground state's own method and magnetic order, for a metal or an insulator. They leave out the longitudinal shift, anharmonicity and the rest of the zone, so they can't show that a crystal is stable. Against 15 or more crystals' measurements, r²SCAN's and HSE06's highest frequency was typically 2 or 3% off, more if soft. Our DFT code gives the force constants, or VASP the forces on displaced atoms, from which our own scripts take them. The scripts impose the crystal's symmetry and the acoustic sum rule, and find the modes."}, "notes": ["VASP calculated the vibrations at Γ from displacements in AM05, for the relaxed crystal, in its magnetic order."], "structure": {"origin_choice": 2, "cell": {"a": 7.983}, "sites": [["Co", "8a", 0.125, 0.125, 0.125], ["Co", "16d", 0.5, 0.5, 0.5], ["O", "32e", 0.2623, 0.2623, 0.2623]], "relaxed_in": "AM05", "starting_structure": "a measured one from the Crystallography Open Database"}, "values": {"lowest_optical_vibration_at_Γ_in_cm⁻¹": 180, "highest_vibration_at_Γ_without_the_longitudinal_shift_in_cm⁻¹": 629}, "notes_on_the_results": {"notes": ["Optical vibrations at Γ in cm⁻¹, each with the element that has the largest share of its kinetic energy: 180 (×3, 92% Co), 213 (×3, 86% Co), 228 (×3, 81% Co), 339 (×2, 97% Co), 361 (×3, 93% Co), 425 (×3, 100% O), 443 (99% Co), 456 (×2, 100% O), 485 (×3, 95% O), 497 (×3, 81% O), 519 (×3, 66% O), 521 (×2, 97% O), 569 (×3, 97% O), 594 (×3, 87% O), 624 (100% O), 629 (99% O). In a polar crystal these are the transverse frequencies.", "Each element's frequency in cm⁻¹, if one of its atoms moved in every primitive cell, all in step, with the other atoms held, as a root mean square over sites and directions: Co 312 and O 501. The root mean square of all the frequencies at Γ, with the three acoustic ones as zero, is 430 cm⁻¹."]}, "run_times": {"this_calculation": ["VASP, AM05 forces in one displaced cell for Γ phonons, 4 runs (14 atoms, 7×7×7 k-mesh, spin-polarised): 5.0 to 11 min each on 16 vCPUs (AMD EPYC), summing to 33 min."]}}